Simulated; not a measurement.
{"subject": "Diffusion of one Ge adatom on bare GaAs(110)", "series": ["Adatoms on bare GaAs(110), in which the adatom changes", "Ge adatoms on bare faces of compounds and semiconductors, in which the substrate changes"], "substrate": "The cell has Ga₃₀As₃₀ and one adatom, in 11.98 × 11.30 Å at 90°, and is 24.0 Å high. The slab was cut from the bulk crystal, with 5 atomic layers and a bare, relaxed back. The lowest 2 are held. Its lattice constants are r²SCAN+rVV10's. The clean slab was relaxed in each semilocal method, also from one random shake, which found nothing lower by over 0.02 eV.", "method": {"r²SCAN+rVV10": "Plane-wave PAW in the DFT code, with a cutoff of 450 eV (the middle of a smooth one), 2 × 2 k-points shifted off Γ, Gaussian smearing of 0.01 eV extrapolated to zero, and a dipole correction. Spin is collinear, with a free moment. Each site and saddle is converged to 0.03 eV/Å on DFT's own forces, and each saddle's DFT curvature along its path is negative or nearly zero, unless a doubt says otherwise. Forces had an SCF tolerance of 1e-6 eV an atom, which is looser than the default. Each energy had the default, and the program's search for lower electronic states.", "rev-vdW-DF2": "Converged in the same way in the same cell, with a cutoff of 420 eV. Its points began at r²SCAN+rVV10's, and it had no search of its own for other sites or paths.", "PBEsol": "Converged in the same way in the same cell, with a cutoff of 420 eV. Its points began at r²SCAN+rVV10's, and it had no search of its own for other sites or paths.", "HSE06+D3(BJ)": "Single points on r²SCAN+rVV10's structures, at 420 eV, with the search for lower electronic states. D3 has its published weights, under which its coefficients can jump along a path, so the barriers are HSE06's without it. Only each route's highest saddle was repeated.", "search": "The learned potential PET-MAD-S v1.6.0, corrected to this case's 41 r²SCAN+rVV10 points, proposed the structures. From 16 unlike places it found 4 sites and traced 8 paths between sites. Exchange with the surface's atoms isn't covered. Every energy here is DFT's, but which sites a saddle joins, and the stability of each point in other directions, rest on that corrected potential. One more round let routes stop at minima beneath the surface that lie above the lowest site, and gave no clearly lower route on the corrected potential.", "left_out": "The energies have no zero-point or thermal part, and no spin–orbit coupling. The cell is neutral, and the surface has no defects but those named."}, "known_errors": ["Against 87 measured barriers on flat faces, mostly of metals, r²SCAN+rVV10's median error is 26% (0.08 eV), more often too high than too low, which misses our mark of 20%. Between cases that share an adatom or a substrate and differ by over 0.1 eV, it has the right order in 169 of 186 pairs, with a mean error of 47% of the mean difference. The measurements have errors too, and those of different laboratories sometimes differ severalfold. Only 9 of them aren't on metals (Ge(001), Si(001), TiO2(110), graphene), and there the median error is 31% (0.09 eV), or 26% in PBEsol.", "Against 26 measured adsorption energies of metal atoms, nearly all on metals, r²SCAN+rVV10's median error is 26% (0.53 eV; always guessing the measured median gives 15%), and it binds too strongly in 21. That misses our mark of 10%.", "A harder search from other starts, begun on another potential, was made for 19 random cases of this sort (4 slower ones, on the less symmetric faces above all, had not ended, and may do worse). It changed 1 of 18 barriers by over 0.03 eV (+0.12 eV), and 3 more had a value in only one of the searches. Rearranged structures are only met by chance, and it met one over 0.1 eV below the usual search's lowest in 4 of those cases. In one its lowest site was 0.1 eV (3%) lower.", "Thicker or wider slabs of this sort weren't tried with an adatom."], "meanings": "An adsorption energy is from the clean slab and the free atom, and is negative where the atom binds. A barrier for hopping is the highest saddle on the lowest route that was found from the adatom's lowest site to a copy of it, less that site's energy. A structure counts as rearranged, and not as a site, if an atom of the slab has left its place, or if the adatom lies over 2 Å below where it would touch the slab from above (by covalent radii).", "energies_eV": {"barrier for hopping, in the easiest direction": {"r²SCAN+rVV10": 0.487, "rev-vdW-DF2": 0.421, "PBEsol": 0.569, "HSE06": 0.442}, "barrier for hopping, in any other direction": {"r²SCAN+rVV10": 0.998, "rev-vdW-DF2": 0.907, "PBEsol": 0.928, "HSE06": 0.987}, "adsorption energy": {"r²SCAN+rVV10": -2.674, "rev-vdW-DF2": -2.743, "PBEsol": -3.0, "HSE06+D3(BJ)": -2.703}}, "agreement_between_methods": ["The barrier for hopping spans 0.148 eV among these 4 methods, or 31% of their mean size.", "The adsorption energy spans 0.326 eV among these 4 methods, or 12% of their mean size.", "They agree on the sign of each energy that more than one of them gives."], "rates_per_second": {"about": "At 25, 100, 250 and 400 °C, for crossing one copy of that saddle from the site that its barrier counts from, by transition-state theory with no tunnelling or recrossing. Every method takes r²SCAN+rVV10's prefactors, which treat the adatom alone, on a held slab, as a quantum harmonic oscillator. The prefactors haven't been checked against measurements, and an error of 0.1 eV in a barrier changes a rate 49-fold at 25 °C and 5.6-fold at 400 °C.", "hopping, in the easiest direction": {"prefactor": "1.9e12, 1.9e12, 1.9e12, 1.9e12 (from vibrations of 2.0, 3.6 and 3.7 THz at the site, and 3.5 and 4.1 THz across the saddle)", "r²SCAN+rVV10": "1.1e4, 5.0e5, 3.9e7, 4.3e8", "rev-vdW-DF2": "1.5e5, 3.9e6, 1.7e8, 1.3e9", "PBEsol": "4.6e2, 3.9e4, 6.3e6, 1.0e8", "HSE06": "6.4e4, 2.0e6, 1.0e8, 9.3e8", "fastest_over_slowest": "3.2e2, 1.0e2, 27, 13"}, "hopping, in any other direction": {"prefactor": "2.0e12, 2.0e12, 2.0e12, 2.0e12 (from vibrations of 2.0, 3.6 and 3.7 THz at the site, and 3.2 and 4.1 THz across the saddle)", "r²SCAN+rVV10": "2.8e-5, 6.8e-2, 5.0e2, 6.9e4", "rev-vdW-DF2": "9.5e-4, 1.1e0, 3.7e3, 3.3e5", "PBEsol": "4.2e-4, 6.0e-1, 2.3e3, 2.3e5", "HSE06": "4.2e-5, 9.5e-2, 6.3e2, 8.3e4", "fastest_over_slowest": "35, 17, 7.5, 4.8"}}, "routes_in_r²SCAN+rVV10": {"barrier for hopping, in the easiest direction": "The route runs along the [1-10] chains. On the corrected potential the route has 2 moves, of 2.5 and 2.5 Å, and advances by (4.0, 0.0) Å.", "barrier for hopping, in any other direction": "The route runs across the [1-10] chains. On the corrected potential the route has 4 moves, of 2.2, 1.1, 2.1 and 3.0 Å, and advances by (0.0, -5.7) Å."}, "sites_and_saddles_in_r²SCAN+rVV10": {"lowest site": {"nearest_neighbours_A": "2 Ga at 2.60, 1 As at 2.80, 1 As at 3.02", "height_over_the_clean_slab's_outermost_atom_A": 0.79, "most_displaced_atom_of_the_slab": "Ga, by 0.39 Å", "adatom's_Bader_charge_e": 0.17, "adatom's_Hirshfeld_moment_muB": 0.0, "highest_filled_and_lowest_empty_level_at_the_sampled_k_points_from_the_vacuum_eV": {"r²SCAN+rVV10": [-5.26, -4.07], "HSE06+D3(BJ)": [-5.39, -3.81]}, "atoms_around_the_adatom_A": "Ge 0.00 0.00 0.00; Ga -1.99 1.21 -1.15; Ga 1.99 1.21 -1.15; As 0.00 2.67 -0.85; As 0.00 -2.89 -0.89; Ga 0.00 -1.75 -3.09; As 2.00 -0.34 -3.06; As -2.00 -0.34 -3.06"}, "saddle of the hop in the easiest direction": {"energy_over_the_lowest_site_eV": 0.487, "nearest_neighbours_A": "1 Ga at 2.60, 1 As at 2.63", "height_over_the_clean_slab's_outermost_atom_A": 1.34, "most_displaced_atom_of_the_slab": "Ga, by 0.72 Å", "adatom's_Bader_charge_e": 0.21, "adatom's_Hirshfeld_moment_muB": 0.05, "highest_filled_and_lowest_empty_level_at_the_sampled_k_points_from_the_vacuum_eV": {"r²SCAN+rVV10": [-5.12, -4.21], "HSE06+D3(BJ)": [-5.24, -3.99]}, "adatom's_rough_share_of_the_motion_along_the_path": 0.94, "atoms_around_the_adatom_A": "Ge 0.00 0.00 0.00; Ga 0.93 1.83 -1.59; As -0.82 -1.97 -1.54; As -0.96 3.47 -1.28; Ga -0.91 -0.76 -3.71; As 1.07 0.62 -3.69; As 3.08 -1.98 -1.35; Ga 1.19 -3.25 -2.05"}, "saddle of the hop in another direction": {"energy_over_the_lowest_site_eV": 0.998, "nearest_neighbours_A": "2 As at 2.61, 1 Ga at 2.76", "height_over_the_clean_slab's_outermost_atom_A": 1.36, "most_displaced_atom_of_the_slab": "Ga, by 0.37 Å", "adatom's_Bader_charge_e": 0.2, "adatom's_Hirshfeld_moment_muB": 0.0, "highest_filled_and_lowest_empty_level_at_the_sampled_k_points_from_the_vacuum_eV": {"r²SCAN+rVV10": [-4.54, -3.85], "HSE06+D3(BJ)": [-4.56, -3.66]}, "adatom's_rough_share_of_the_motion_along_the_path": 0.59, "atoms_around_the_adatom_A": "Ge 0.00 0.00 0.00; As 1.99 -0.67 -1.55; As -1.99 -0.67 -1.55; Ga 0.00 -2.03 -1.86; Ga 0.00 3.46 -1.80; As 0.00 1.92 -3.65"}, "other site 1": {"energy_over_the_lowest_site_eV": 0.179, "nearest_neighbours_A": "1 Ga at 2.64, 2 As at 2.78", "height_over_the_clean_slab's_outermost_atom_A": 1.28, "most_displaced_atom_of_the_slab": "Ga, by 0.85 Å", "adatom's_Bader_charge_e": 0.26, "adatom's_Hirshfeld_moment_muB": 0.0, "highest_filled_and_lowest_empty_level_at_the_sampled_k_points_from_the_vacuum_eV": {"r²SCAN+rVV10": [-5.1, -3.96]}, "atoms_around_the_adatom_A": "Ge 0.00 0.00 0.00; Ga 0.00 2.21 -1.44; As -1.86 -1.50 -1.41; As 1.87 -1.50 -1.41; Ga 0.00 -2.86 -2.05; As 0.00 1.12 -3.64; Ga 1.95 -0.30 -3.60; Ga -1.95 -0.30 -3.61"}}, "clean_surface": {"band_edges_on_a_Γ_centred_2x2_mesh_from_the_vacuum_eV": {"r²SCAN+rVV10": [-5.17, -4.16], "HSE06+D3(BJ)": [-5.33, -4.0]}, "the_same_at_the_k_points_of_the_adatom's_runs,_which_can_miss_the_edges": {"r²SCAN+rVV10": [-5.54, -3.85], "HSE06+D3(BJ)": [-5.7, -3.67]}}, "free_atom": {"moment_muB": {"r²SCAN+rVV10": 2.0, "rev-vdW-DF2": 2.0, "PBEsol": 2.0, "HSE06+D3(BJ)": 2.0}}, "run_times": ["r²SCAN+rVV10 relaxation of a clean slab (60 atoms): 88 s on 16 vCPUs (AMD EPYC).", "search for sites and paths on the learned potential PET-MAD-S v1.6.0 (61 atoms): 227 s on 8 vCPUs (Intel Xeon).", "r²SCAN+rVV10 single points that steer the search in the DFT code, 15 runs (61 atoms): 13 to 32 s each on one H100.", "search for sites and paths on the learned potential PET-MAD-S v1.6.0, corrected to the DFT points so far, 5 runs (61 atoms): 213 to 556 s each on 8 vCPUs (AMD EPYC, Intel Xeon).", "r²SCAN+rVV10 points that settle a minimum, and its search for lower states, in the DFT code, 2 runs (61 atoms): 30 to 39 s each on one H100.", "r²SCAN+rVV10 points that settle a saddle, and its search for lower states, in the DFT code, 2 runs (61 atoms): 53 to 56 s each on one H100.", "r²SCAN+rVV10 single point of a clean slab, with the search for lower states, in the DFT code (60 atoms): 107 s on 16 vCPUs (AMD EPYC).", "r²SCAN+rVV10 states of a free atom in the DFT code (1 atoms): 199 s on 8 vCPUs (Intel Xeon).", "r²SCAN+rVV10 single point of a clean slab, for its band edges, in the DFT code (60 atoms): 7 s on one H200.", "r²SCAN+rVV10 single points for the adatom's vibrations in the DFT code, 3 runs (61 atoms): 16 to 25 s each on one H100.", "rev-vdW-DF2 relaxation of a clean slab, 2 runs (60 atoms): 38 to 86 s each on 16 vCPUs (AMD EPYC, Intel Xeon).", "rev-vdW-DF2 single point of a clean slab, with the search for lower states, in the DFT code (60 atoms): 60 s on 16 vCPUs (AMD EPYC).", "rev-vdW-DF2 states of a free atom in the DFT code (1 atoms): 137 s on 8 vCPUs (AMD EPYC 9755).", "rev-vdW-DF2 points that settle a minimum, and its search for lower states, in the DFT code, 2 runs (61 atoms): 38 to 52 s each on one H100.", "rev-vdW-DF2 points that settle a saddle, and its search for lower states, in the DFT code, 2 runs (61 atoms): 31 to 34 s each on one H100.", "PBEsol relaxation of a clean slab, 2 runs (60 atoms): 19 to 67 s each on 16 vCPUs (AMD EPYC, Intel Xeon).", "PBEsol single point of a clean slab, with the search for lower states, in the DFT code (60 atoms): 86 s on 16 vCPUs (Intel Xeon).", "PBEsol states of a free atom in the DFT code (1 atoms): 44 s on 8 vCPUs (Intel Xeon).", "PBEsol points that settle a minimum, and its search for lower states, in the DFT code, 2 runs (61 atoms): 33 to 53 s each on one H100.", "PBEsol points that settle a saddle, and its search for lower states, in the DFT code, 2 runs (61 atoms): 30 to 31 s each on one H100.", "HSE06+D3(BJ) single point of a clean slab, with the search for lower states, in the DFT code (60 atoms): 33 s on one H200.", "HSE06+D3(BJ) states of a free atom in the DFT code (1 atoms): 88 s on 8 vCPUs (AMD EPYC).", "HSE06+D3(BJ) single point of a clean slab, for its band edges, in the DFT code (60 atoms): 12 s on one H200.", "HSE06+D3(BJ) single points, with the search for lower states, in the DFT code (61 atoms): 149 s on one H100."]}